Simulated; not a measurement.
{"formula": "SrScInBr6", "space_group": "P-31c", "property": "electric field gradients and quadrupole couplings", "method": {"name": "r²SCAN+rVV10", "program": "dft", "known_error": "In our tests on 74 crystals, 83 quadrupole couplings of various elements lay typically 10% from the measured ones, and within 25% four times in five, though small ones can be far off."}, "notes": ["The gradients are for atoms at rest. Vzz is the tensor's principal value of largest size. A coupling is the size of eQVzz/h, for the isotope's tabulated quadrupole moment Q (Stone, IAEA, INDC(NDS)-0833, 2021).", "Spin–orbit coupling is left out, which can move the gradients at and beside In. In our tests it moved some heavy elements' by next to nothing, and Bi's in Bi₂Se₃ by over half.", "The remaining notes are on the crystal's structure and ground state.", "The gap of a halide in r²SCAN+rVV10 is typically 25 to 35% too narrow, by our tests."], "values": {"sites": {"Sr": {"Vzz_1e21_V_per_m2": 2.36, "asymmetry": 0.0, "isotope": "87Sr", "quadrupole_coupling_size_MHz": 17.4, "highest_NQR_line_MHz": 2.9}, "Sc": {"Vzz_1e21_V_per_m2": -0.173, "asymmetry": 0.0, "isotope": "45Sc", "quadrupole_coupling_size_MHz": 0.92, "highest_NQR_line_MHz": 0.197}, "In": {"Vzz_1e21_V_per_m2": 0.58, "asymmetry": 0.0, "isotope": "115In", "quadrupole_coupling_size_MHz": 10.8, "highest_NQR_line_MHz": 1.8}, "Br": {"Vzz_1e21_V_per_m2": 11.8, "asymmetry": 0.8, "Vzz_axis": "towards a neighbouring Sc", "isotope": "79Br", "quadrupole_coupling_size_MHz": 88.1, "highest_NQR_line_MHz": 48.5}}}, "structure": {"cell": {"a": 7.455, "c": 13.092}, "sites": [["Sr", "2c", "1/3", "2/3", 0.25], ["Sc", "2d", "2/3", "1/3", 0.25], ["In", "2b", 0, 0, 0], ["Br", "12i", 0.0379, 0.3853, 0.6306]], "relaxed_in": "r²SCAN+rVV10", "starting_structure": "a calculated one from the Alexandria database"}, "ground_state": {"method": "r²SCAN+rVV10", "program": "dft", "energy_above_hull_meV_per_atom": 49, "magnetic_order": "none"}, "notes_on_the_results": {"notes": ["By Löwdin's projections, Br's p orbital along the axis of Vzz holds 1.73 electrons, and the two across it 1.84 each on average. These counts move charge from anions to cations, so they compare only between sites with like neighbours, and to about 0.03 electron. In our tests an imbalance of under 0.2 electron followed the gradient poorly."]}, "run_times": {"this_property": ["r²SCAN+rVV10 single point with electric field gradients (18 atoms, 75 k-points): 19 s on 16 vCPUs (Intel Xeon).", "r²SCAN+rVV10 single point (18 atoms, 75 k-points): 14 s on 16 vCPUs (Intel Xeon).", "Together these used 8.8 vCPU-minutes."]}}